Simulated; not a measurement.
{"formula": "VRh3Pt12", "space_group": "P4/mmm", "property": "orbital make-up of the electronic states", "method": {"name": "r²SCAN, with Löwdin's projections of the states", "program": "our DFT code", "known_error": "In our tests on 61 crystals, our DFT code and VASP agreed within 0.05 eV on a centre and 1 point on a share nine times in ten, but another choice of orbitals often changes a share by 10 to 60% of itself, and typically moves a centre by 0.1 eV, or by 0.3 for an early metal's d and 0.7 for a metal's p."}, "notes": ["Our DFT code projects the states on free atoms' orbitals, made orthogonal by Löwdin's method, and our own script averages over energy, so counts and shares are approximate.", "A shell's centre is the mean energy of the middle 80% of its filled states, over all its element's atoms, and its marks are the means around their 10% and 90% points. Its count includes its share of the bonds, so a formally empty shell has one too.", "Energies are from the Fermi level, and states are counted down to −12 eV, or −17 for V 3d. A shell may have gaps between its marks, so its centre is a mean and needn't be a level. Weight in a distant band can pull a mark far out, and the centre too.", "Densities of states are of both spins, and are converged to about 5%, except beside narrow peaks and in dips. Those at the Fermi level are averaged over about 0.1 eV, so beside a steep edge they take in its tail.", "The rest of the states lies in shells that aren't named, such as most elements' outer s, or in no orbital, as between the atoms. Most metals' empty p shells aren't projected on, so their neighbours' counts and shares take in part of that weight.", "These states are calculated without spin–orbit coupling, which would split Pt 5d.", "The remaining notes are on the crystal's structure and ground state.", "r²SCAN can give a metal moments that are too large, or that the real one lacks, and can choose the wrong order."], "values": {"filled_shells": {"V 3d": {"electrons_per_atom": 3.7, "centre_eV": -2.31, "lower_mark_eV": -5.8, "upper_mark_eV": -0.2}, "Rh 4d": {"electrons_per_atom": 8.2, "centre_eV": -2.56, "lower_mark_eV": -5.7, "upper_mark_eV": -0.4}, "Pt 5d": {"electrons_per_atom": 8.9, "centre_eV": -3.72, "lower_mark_eV": -6.2, "upper_mark_eV": -0.9}}, "states_at_the_fermi_level_per_eV_per_atom": 1.36, "mean_states_per_eV_per_atom_in_ranges_from_the_fermi_level": {"−1.5 to 0 eV": 1.17, "−0.3 to 0 eV": 1.42, "0 to 0.3 eV": 1.29, "0 to 1.5 eV": 0.73}, "shares_at_the_fermi_level_percent": {"Pt 5d": 62, "Rh 4d": 26, "V 3d": 7, "the rest": 5}, "states_at_the_fermi_level_per_eV_per_atom_of_its_element": {"V 3d": 1.58, "Rh 4d": 1.89, "Pt 5d": 1.13}}, "structure": {"cell": {"a": 3.901, "c": 15.653}, "sites": [["V", "1a", 0, 0, 0], ["Rh", "1b", 0, 0, 0.5], ["Rh", "2g", 0, 0, 0.2519], ["Pt", "1c", 0.5, 0.5, 0], ["Pt", "1d", 0.5, 0.5, 0.5], ["Pt", "2h", 0.5, 0.5, 0.248], ["Pt", "4i", 0, 0.5, 0.1219], ["Pt", "4i", 0, 0.5, 0.3749]], "relaxed_in": "r²SCAN", "starting_structure": "a calculated one from the Alexandria database"}, "ground_state": {"method": "r²SCAN", "program": "our DFT code", "energy_above_hull_meV_per_atom": 32, "magnetic_order": "ferrimagnetic"}, "notes_on_the_results": {"notes": ["Within 1.5 eV of the Fermi level the density of states, per eV and atom and averaged over about 0.1 eV, is highest (1.45) at −0.15 eV. Within 1.5 eV of the Fermi level it is lowest (0.33) at +1.40 eV."]}, "run_times": {"this_property": ["Our DFT code, r²SCAN single point with density of states, 2 runs (16 atoms, 1,445-point k-mesh for the density of states, spin-polarised): 1.7 min (784 k-points) and 8.0 min (243 k-points) on 16 vCPUs."]}}